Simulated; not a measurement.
{"formula": "YZnGa5", "space_group": "P4/mmm", "property": "plasma frequency and Fermi velocity", "method": {"name": "r²SCAN", "program": "The DFT code and BoltzTraP2 26.3.1", "known_error": "In our tests on 28 metals, its plasma frequencies missed the measured ones by 13% in the median and were mostly too high, most of all in the magnets Fe and FeSn, at 1.7 and 2.6 times the measured."}, "notes": ["BoltzTraP2 interpolated the bands from 952 irreducible k-points. The sums over the Fermi surface are at 300 K, without spin–orbit coupling. The plasma frequency is Drude's, unscreened. All electrons are taken to have one mean free path λ, which isn't calculated. Correlations that make electrons heavier are left out."], "values": {"plasma_frequency_eV": 6.22, "rms_fermi_velocity_1e5_m_per_s": 10.1, "resistivity_times_mean_free_path_1e-16_ohm_m2": 14.0, "lowest_plasma_frequency_eV": 5.97, "highest_plasma_frequency_eV": 6.34, "resistivity_times_mean_free_path_along_best_axis_1e-16_ohm_m2": 13.5, "resistivity_times_mean_free_path_along_worst_axis_1e-16_ohm_m2": 14.2}, "structure": {"cell": {"a": 4.442, "c": 6.7}, "sites": [["Y", "1a", 0, 0, 0], ["Zn", "1b", 0, 0, 0.5], ["Ga", "1c", 0.5, 0.5, 0], ["Ga", "4i", 0, 0.5, 0.2984]], "relaxed_in": "r²SCAN", "starting_structure": "a calculated one from the Alexandria database"}, "ground_state": {"method": "r²SCAN", "program": "dft", "energy_above_hull_meV_per_atom": 106, "magnetic_order": "none"}, "notes_on_the_results": {"notes": ["The plasma frequency is 6.34 eV in the ab plane and 5.97 along c, with a root mean square of 6.22. On their own k-mesh, these sums have 0.27 states per eV and atom at the Fermi level.", "The resistivity times λ is 14.2 × 10⁻¹⁶ Ω m² in the ab plane and 13.5 along c, with a harmonic mean of 14.0."]}, "run_times": {"this_property": ["r²SCAN single point with band energies, 2 runs (7 atoms, 384 k-points): 12 s (bands at 160 k-points) and 13 s (bands at 72 k-points) on 4 vCPUs (AMD EPYC).", "r²SCAN single point with band energies, 5 runs (7 atoms, 384 k-points): from 6 s (bands at 390 k-points) to 12 s (bands at 952 k-points) on 16 vCPUs (AMD EPYC), summing to 41 s.", "BoltzTraP2, band interpolation and Boltzmann transport, 4 runs (7 atoms, 4 bands): from 7 s (72 irreducible k-points) to 14 s (952 irreducible k-points) on 4 vCPUs (AMD EPYC), summing to 37 s.", "Together these used 15 vCPU-minutes."]}}